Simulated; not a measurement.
{"film": "amorphous In–Zn oxide (In:Zn = 1:5)", "defect": "an oxygen vacancy", "method": "Plane-wave PAW DFT in VASP 6.6.1, with the potentials In_d, Ga_d_GW, Zn, O and H, at 450 eV, in a periodic amorphous cell of about 72 metal atoms, made self-consistent at the one k-point (¼, ¼, ¼). Each run begins with a rough one in PBEsol, which in a charged cell gives a BRMIX warning, as it starts from neutral atoms. Every run is a single point at a structure that r²SCAN relaxed in our DFT code, in a cell that a learned potential had quenched. A defect's structure is a minimum from a search about one site. It needn't be the lowest there, nor its charge the stable one. The cell has one defect for about 100 O, and a uniform background cancels any charge. Its O are matched to the perfect film's by the least movement, which also names any vacant site, and a distance from the defect is from the nearest of that site and its H. r²SCAN and LAK are meta-GGAs, and HSE06 is a screened hybrid. A shift is a core electron's binding energy, as XPS sees it, less its element's mean in the perfect cell. An initial-state shift has no hole, and is that of the depth of r²SCAN's 1s level, for the metals too. A shift with the hole comes from the cost in total energy of taking an electron from one atom's O 1s, In 3d, Ga 2p or Zn 2p shell and out of the cell, while the valence electrons relax, without spin, and the atoms and the other core electrons are held. That cost less the 1s level's depth is set against its mean over eight O, or two atoms of that metal, drawn at random from the perfect cell, and the difference is added to the initial-state shift. A defect's cell is aligned with the perfect one on the levels of the half of the atoms that lie furthest from the defect. The atoms described are any hydroxyl's O, the nearest metal to any H on metal and, where electrons are trapped, the nearby metal or pair of metals whose spheres gain most s electrons in r²SCAN. Beside an H, those must also match the metals that hold the electrons in our DFT code. If that leaves no O or no metal, the most changed one is added, which is that within 4 Å whose 1s level the defect moves most, up or down. In, Ga and Zn count as bonded to O within 2.65, 2.35 and 2.5 Å, and to H within 2.45, 2.2 and 2.25, and H to O within 1.3.", "film's_making": "The film is modelled by 6 cubic, periodic and stoichiometric cells of 150 atoms, with no surface and no hydrogen of their own. A learned potential cooled each from a melt, at 30 K/ps from 1,900 to 700 K, at no pressure. Most compositions were cooled more slowly, but those like this one then tend to crystallise. 2 more of this film's cells were dropped for beginning to crystallise. r²SCAN relaxed the cells to zero pressure, though a cube keeps a shear stress of about 1 GPa, and aged them: it put a vacancy (neutral, and +2) or a proton at each O, or a hydride beside each metal atom, relaxed, undid that and relaxed again, and kept any form that was over 0.04 eV lower with no O–O or metal–metal bond. A wider search can still find lower ones. A sputtered or ALD film isn't made so, and its structure may differ.", "known_errors": "An initial-state shift can have the wrong sign beside a defect: in our first 450 or so defects, r²SCAN's hole added 0.4 to 1.0 eV at a hydroxyl, and took 0.3 to 1.0 eV from a metal with trapped electrons, 0.2 ± 0.1 from a hydride's metal and 0.1 ± 0.2 from an O beside a vacancy. Beside a charged defect that was alone, with no free carriers, the shifts would be roughly 0.2 eV higher for each positive charge and lower for each negative one, which can be 100% of them, and that isn't added. The few drawn atoms leave the zero of the shifts with a hole unsure by about 0.04 eV, or 8% of a shift of 0.5 eV. In five defects' cells, a cutoff of 600 eV or four k-points moved r²SCAN's shifts by at most 0.01 eV, or 2% of their mean size. Between gases, such shifts were within about 5% of those of PySCF with all electrons, though each metal had only two or three gases. No larger cell was tried, and no second code has repeated a film.", "lab_check": "Against hydroxyls' measured O 1s shifts in eight crystalline hydroxides and oxyhydroxides, r²SCAN's were 14% (0.16 eV) off on average, mostly too small, which passes our bar of 25%. LAK's and HSE06's were 12% off. In amorphous InGaZnO₄, ZnGa₂O₄ and ZnAl₂O₄, seven separations of O 1s from a metal's line, less the same in that metal's own oxide, were 92% (0.23 eV) off in r²SCAN, which misses that bar, though the sources themselves scatter by 0.1 to 0.3 eV. The shifts of metal–metal bonds in GaSe and InSe had the right sign and were 33% too small, but are too few for a test. No shift at a vacancy or a hydride was checked.", "series": "XPS shifts: oxygen vacancies in amorphous In–Zn oxide (In:Zn = 1:5)", "cell": {"name": "cell 2, site 79", "atoms_with_no_defect": "In12 Zn60 O78", "side_Å": 12.24, "film's_density_g/cm³": 5.92}, "charge": "+2", "metals_about_the_vacant_site_in_the_perfect_film": "Zn4", "atoms_within_4_Å_of_the_defect_or_described_below,_by_their_numbers_in_this_cell,_xyz_in_Å": "the vacant site: 0.00 0.00 0.00; Zn 63: 1.57 -0.97 -0.49; O 73: 0.23 -1.69 0.88; O 116: 1.30 0.86 -1.12; Zn 67: -1.57 -1.27 0.26; Zn 42: -0.15 2.01 -0.49; Zn 24: 1.33 -0.40 2.13; O 112: -1.69 1.86 0.71; Zn 19: -1.39 0.95 2.42; O 109: 2.82 -0.29 0.90; O 145: 0.47 1.18 2.86; O 81: -1.82 -2.13 -1.52; Zn 27: -0.19 -1.99 -2.52; O 135: 1.35 2.86 0.65; O 84: -0.34 -0.07 -3.35; O 76: -1.98 -0.98 2.56; O 141: 1.79 -2.18 -1.95; In 2: 3.00 1.67 0.03; O 96: -3.36 -0.67 0.13; Zn 38: 1.14 1.21 -3.06; O 108: -1.25 2.55 -2.14; Zn 28: 0.44 -3.69 0.53; Zn 31: -3.61 1.26 0.24; Zn 56: -1.93 1.01 -3.23; Zn 69: -1.34 -2.77 2.54", "atoms": [{"line": "O 1s of atom 73", "is": "the most changed O within 4 Å", "neighbours_(and_how_many_O_each_metal_has)": "Zn at 1.95 Å (4 O), Zn at 2.04 Å (5 O), Zn at 2.05 Å (4 O), Zn at 2.11 Å (4 O)", "from_the_defect_Å": 1.92, "in_the_perfect_film": "Zn at 1.94 Å (5 O), Zn at 1.98 Å (5 O), Zn at 2.01 Å (4 O), In at 2.26 Å (6 O)", "moved_from_there_Å": 1.04, "initial-state_shift_in_r²SCAN_eV": 0.82, "of_which_the_change_from_the_perfect_film_eV": 1.05, "shift_with_the_hole_eV": {"r²SCAN": 0.69, "LAK": 0.72, "HSE06": 0.74}}, {"line": "Zn 2p of atom 38", "is": "the most changed metal within 4 Å", "neighbours": "O at 1.97, 1.97, 1.99 and 2.02 Å; nearest metal Zn at 2.89 Å", "from_the_defect_Å": 3.48, "in_the_perfect_film": "O at 1.91, 1.95 and 1.97 Å; nearest metal Zn at 2.94 Å", "moved_from_there_Å": 0.2, "initial-state_shift_in_r²SCAN_eV": -0.07, "of_which_the_change_from_the_perfect_film_eV": -1.1, "shift_with_the_hole_eV": {"r²SCAN": -0.07, "LAK": -0.08, "HSE06": -0.07}}], "other_atoms_within_4_Å": {"columns": "the atom (and its neighbours), its distance from the defect in Å, its initial-state shift in r²SCAN, and the change in that from the perfect film, in eV", "rows": ["Zn 63 (4 O) 1.91 0.32 0.06", "O 116 (InZn3, was InZn4) 1.92 0.01 -0.46", "Zn 67 (4 O) 2.04 0.84 0.52", "Zn 42 (4 O) 2.07 0.33 0.00", "Zn 24 (4 O, was 5 O) 2.54 0.39 0.60", "O 112 (Zn4) 2.62 0.43 0.26", "Zn 19 (4 O) 2.94 0.16 0.14", "O 109 (InZn3) 2.98 0.29 -0.01", "O 145 (Zn4) 3.13 0.20 0.10", "O 81 (Zn4) 3.19 -0.02 -0.03", "Zn 27 (4 O) 3.22 0.09 0.01", "O 135 (InZn3) 3.23 0.04 -0.54", "O 84 (Zn4) 3.37 -0.15 -0.25", "O 76 (InZn4) 3.38 0.23 0.17", "O 141 (Zn4) 3.43 0.43 0.18", "In 2 (5 O) 3.43 0.03 -0.34", "O 96 (Zn4) 3.43 -0.34 0.22", "O 108 (InZn3) 3.55 0.28 -0.35", "Zn 28 (5 O) 3.76 0.18 0.04", "Zn 31 (4 O) 3.83 -0.22 0.08", "Zn 56 (4 O) 3.89 0.17 -0.08", "Zn 69 (3 O, was 4 O) 3.99 1.02 0.80"]}, "initial-state_shifts_in_r²SCAN_of_the_cell's_77_O": {"mean_change_from_the_perfect_film_of_the_12_within_4_Å_eV": 0.03, "greatest_eV": {"here": 0.82, "at_the_same_sites_in_the_perfect_film": 0.79}, "number_over_+0.8_eV": {"here": 1, "at_the_same_sites_in_the_perfect_film": 0}}, "rough_addition_to_the_shifts_beside_the_defect_if_it_were_alone,_with_no_background_or_free_carriers,_as_a_point_charge_in_the_film's_calculated_static_permittivity_eV": 0.45, "mean_seconds_for_one_hole_on_16_vCPUs,_with_the_last_two_starting_from_r²SCAN's_orbitals": {"the start in PBEsol": 152, "r²SCAN": 239, "LAK": 306, "HSE06": 1986}, "run_times": ["r²SCAN ground state, with core levels and field gradients, in VASP, 2 runs (149 to 150 atoms): 314 to 463 s each on 16 vCPUs (AMD EPYC, Intel Xeon).", "single points with a core hole in r²SCAN, then LAK, then HSE06, in VASP, 2 runs (149 atoms): 2,551 to 2,816 s each on 16 vCPUs (AMD EPYC, Intel Xeon).", "LAK ground state, with core levels and field gradients, in VASP (149 atoms): 550 s on 16 vCPUs (AMD EPYC).", "HSE06 ground state, with core levels and field gradients, in VASP (149 atoms): 2,833 s on 16 vCPUs (AMD EPYC)."]}